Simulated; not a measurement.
{"formula": "Sc3N2S", "space_group": "P-3m1", "property": "plasma frequency and Fermi velocity", "method": {"name": "r²SCAN", "program": "The DFT code and BoltzTraP2 26.3.1", "known_error": "In our tests on 28 metals, its plasma frequencies missed the measured ones by 13% in the median and were mostly too high, most of all in the magnets Fe and FeSn, at 1.7 and 2.6 times the measured."}, "notes": ["BoltzTraP2 interpolated the bands from 303 irreducible k-points. The sums over the Fermi surface are at 300 K, without spin–orbit coupling. The plasma frequency is Drude's, unscreened. All electrons are taken to have one mean free path λ, which isn't calculated. Correlations that make electrons heavier are left out."], "structure": {"cell": {"a": 3.306, "c": 8.426}, "sites": [["Sc", "1a", 0, 0, 0], ["Sc", "2d", "1/3", "2/3", 0.2905], ["N", "2d", "1/3", "2/3", 0.8427], ["S", "1b", 0, 0, 0.5]], "relaxed_in": "r²SCAN", "starting_structure": "a calculated one from the Open Quantum Materials Database"}, "values": {"plasma_frequency_eV": 3.84, "rms_fermi_velocity_1e5_m_per_s": 6.17, "resistivity_times_mean_free_path_1e-16_ohm_m2": 20.8, "lowest_plasma_frequency_eV": 1.75, "highest_plasma_frequency_eV": 4.54, "resistivity_times_mean_free_path_along_best_axis_1e-16_ohm_m2": 15.0, "resistivity_times_mean_free_path_along_worst_axis_1e-16_ohm_m2": 90.8}, "ground_state": {"method": "r²SCAN", "program": "dft", "energy_above_hull_meV_per_atom": 29, "magnetic_order": "none"}, "notes_on_the_results": {"notes": ["The plasma frequency is 4.54 eV in the ab plane and 1.75 along c, with a root mean square of 3.84. On their own k-mesh, these sums have 0.20 states per eV and atom at the Fermi level.", "The resistivity times λ is 15.0 × 10⁻¹⁶ Ω m² in the ab plane and 90.8 along c, with a harmonic mean of 20.8.", "The remaining notes are on the crystal's structure and ground state.", "Another structure of this formula, one from OQMD in space group P6_3/mmc, lies 8 meV per atom below the crystal."]}, "run_times": {"this_property": ["r²SCAN single point with band energies, 3 runs (6 atoms, 576 k-points): from 10 s (bands at 119 k-points) to 17 s (bands at 320 k-points) on 4 vCPUs (Intel Xeon), summing to 40 s.", "BoltzTraP2, band interpolation and Boltzmann transport, 2 runs (6 atoms, 2 bands): 4 s (303 irreducible k-points) and 5 s (119 irreducible k-points) on 4 vCPUs (AMD EPYC).", "Together these used 3.3 vCPU-minutes."]}}